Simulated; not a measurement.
{"formula": "ErPdSb", "space_group": "F-43m", "property": "formation and cohesive energy", "units": {"formation energy": "eV per atom"}, "notes": ["These energies are for 0 K, without zero-point motion, and without spin–orbit coupling unless their method names it.", "The starting structure is a calculated one from the Materials Project, with 3 atoms in the primitive cell.", "Our PAW files hold the 4f electrons of Er in the core, as those of a trivalent ion, so its 4f moments and levels are left out unless a method treats that shell by name.", "A method without structure_from relaxed the crystal itself. Its time sums all of its runs on this crystal, with any search of magnetic orders. A method with structure_from starts from that ground state, whose runs its time leaves out, and so does one with relaxed_again_from, which then relaxes the crystal by its own method. Runs on elements and free atoms, which many crystals share, are mostly left out too. Machines differ, so like runs' times can differ severalfold. K-points are counted before symmetry."], "calculated": {"the local density approximation": [{"method": "LDA", "program": "our DFT code", "notes": ["Its PAW files were made for PBE, and in tests two programs' LDA formation energies typically differed by 0.01 eV per atom, and by 0.02 in oxides."], "values": {"formation energy": -1.179}, "vCPU_hours": 0.046, "longest_run": "Our DFT code, LDA relaxation (3 atoms, 7×7×7 k-mesh, 5 steps): 14 s on 4 vCPUs (Intel Xeon)"}], "GGAs": [{"method": "AM05", "program": "VASP 6.6.1", "values": {"formation energy": -1.129}}, {"method": "BLYP", "program": "our DFT code", "values": {"formation energy": -1.08}, "vCPU_hours": 0.042, "longest_run": "Our DFT code, BLYP relaxation (3 atoms, 7×7×7 k-mesh, 5 steps): 14 s on 4 vCPUs (Intel Xeon)", "notes_on_the_results": {"notes": ["Its formation energy is from hcp Er (space group P6_3/mmc), fcc Pd (space group Fm-3m, ferromagnetic in BLYP, unlike the real metal) and rhombohedral Sb (space group R-3m)."]}}, {"method": "PBE", "program": "our DFT code", "values": {"formation energy": -1.108}, "vCPU_hours": 0.037, "longest_run": "Our DFT code, PBE relaxation (3 atoms, 7×7×7 k-mesh, 5 steps): 11 s on 4 vCPUs (Intel Xeon)"}, {"method": "PBEsol", "program": "our DFT code", "values": {"formation energy": -1.149}, "vCPU_hours": 0.046, "longest_run": "Our DFT code, PBEsol relaxation (3 atoms, 7×7×7 k-mesh, 5 steps): 13 s on 4 vCPUs (Intel Xeon)"}, {"method": "revPBE", "program": "our DFT code", "values": {"formation energy": -1.091}, "vCPU_hours": 0.038, "longest_run": "Our DFT code, revPBE relaxation (3 atoms, 7×7×7 k-mesh, 5 steps): 13 s on 4 vCPUs (Intel Xeon)", "notes_on_the_results": {"notes": ["Its formation energy is from hcp Er (space group P6_3/mmc), fcc Pd (space group Fm-3m, ferromagnetic in revPBE, unlike the real metal) and rhombohedral Sb (space group R-3m)."]}}, {"method": "RPBE", "program": "our DFT code", "values": {"formation energy": -1.085}, "vCPU_hours": 0.039, "longest_run": "Our DFT code, RPBE relaxation (3 atoms, 7×7×7 k-mesh, 5 steps): 13 s on 4 vCPUs (Intel Xeon)", "notes_on_the_results": {"notes": ["Its formation energy is from hcp Er (space group P6_3/mmc), fcc Pd (space group Fm-3m, ferromagnetic in RPBE, unlike the real metal) and rhombohedral Sb (space group R-3m)."]}}], "GGAs with dispersion forces": [{"method": "BEEF-vdW", "program": "VASP 6.6.1", "values": {"formation energy": -1.046}, "notes_on_the_results": {"notes": ["Its formation energy is from hcp Er (space group P6_3/mmc), fcc Pd (space group Fm-3m, ferromagnetic in BEEF-vdW, unlike the real metal) and rhombohedral Sb (space group R-3m)."]}}, {"method": "optB86b-vdW", "program": "VASP 6.6.1", "values": {"formation energy": -1.112}, "notes_on_the_results": {"notes": ["Its formation energy is from hcp Er (space group P6_3/mmc), fcc Pd (space group Fm-3m, ferromagnetic in optB86b-vdW, unlike the real metal) and rhombohedral Sb (space group R-3m)."]}}, {"method": "optB88-vdW", "program": "VASP 6.6.1", "values": {"formation energy": -1.112}, "notes_on_the_results": {"notes": ["Its formation energy is from hcp Er (space group P6_3/mmc), fcc Pd (space group Fm-3m, ferromagnetic in optB88-vdW, unlike the real metal) and rhombohedral Sb (space group R-3m)."]}}, {"method": "PBE+D3", "program": "our DFT code", "values": {"formation energy": -1.111}, "vCPU_hours": 0.044, "longest_run": "Our DFT code, PBE+D3 relaxation (3 atoms, 7×7×7 k-mesh, 5 steps): 10 s on 4 vCPUs (Intel Xeon)"}, {"method": "rev-vdW-DF2", "program": "VASP 6.6.1", "values": {"formation energy": -1.11}, "notes_on_the_results": {"notes": ["Its formation energy is from hcp Er (space group P6_3/mmc), fcc Pd (space group Fm-3m, ferromagnetic in rev-vdW-DF2, unlike the real metal) and rhombohedral Sb (space group R-3m)."]}}, {"method": "revPBE+D3", "program": "our DFT code", "values": {"formation energy": -1.085}, "vCPU_hours": 0.051, "longest_run": "Our DFT code, revPBE+D3 relaxation (3 atoms, 7×7×7 k-mesh, 7 steps): 15 s on 4 vCPUs (Intel Xeon)"}, {"method": "rVV10", "program": "VASP 6.6.1", "values": {"formation energy": -1.03}, "notes_on_the_results": {"notes": ["Its formation energy is from hcp Er (space group P6_3/mmc), fcc Pd (space group Fm-3m, ferromagnetic in rVV10, unlike the real metal) and rhombohedral Sb (space group R-3m)."]}}, {"method": "vdW-DF-cx", "program": "VASP 6.6.1", "values": {"formation energy": -1.122}}, {"method": "vdW-DF2", "program": "VASP 6.6.1", "values": {"formation energy": -0.991}, "notes_on_the_results": {"notes": ["Its formation energy is from hcp Er (space group P6_3/mmc), fcc Pd (space group Fm-3m, ferromagnetic in vdW-DF2, unlike the real metal) and rhombohedral Sb (space group R-3m)."]}}, {"method": "vdW-DF3-opt2", "program": "VASP 6.6.1", "values": {"formation energy": -1.113}, "notes_on_the_results": {"notes": ["Its formation energy is from hcp Er (space group P6_3/mmc), fcc Pd (space group Fm-3m, ferromagnetic in vdW-DF3-opt2, unlike the real metal) and rhombohedral Sb (space group R-3m)."]}}], "meta-GGAs": [{"method": "LAK", "program": "VASP 6.6.1", "values": {"formation energy": -1.098}, "notes_on_the_results": {"notes": ["Its formation energy is from hcp Er (space group P6_3/mmc, with weak ferromagnetic 5d moments in LAK), fcc Pd (space group Fm-3m, ferromagnetic in LAK, unlike the real metal) and rhombohedral Sb (space group R-3m)."]}}, {"method": "MS2", "program": "VASP 6.6.1", "values": {"formation energy": -1.144}, "notes_on_the_results": {"notes": ["Its formation energy is from hcp Er (space group P6_3/mmc), fcc Pd (space group Fm-3m, ferromagnetic in MS2, unlike the real metal) and rhombohedral Sb (space group R-3m)."]}}, {"method": "OFR2", "program": "VASP 6.6.1", "notes": ["In our tests this functional took one or more elements, which it isn't run on, to energies that seem too low by over 0.1 eV per atom. A compound could do the same."], "values": {"formation energy": -1.19}, "notes_on_the_results": {"notes": ["Its formation energy is from hcp Er (space group P6_3/mmc), fcc Pd (space group Fm-3m, ferromagnetic in OFR2, unlike the real metal) and rhombohedral Sb (space group R-3m)."]}}, {"method": "revTPSS", "program": "VASP 6.6.1", "notes": ["In our tests this functional took one or more elements, which it isn't run on, to energies that seem too low by over 0.1 eV per atom. A compound could do the same."], "values": {"formation energy": -1.109}, "notes_on_the_results": {"notes": ["Its formation energy is from hcp Er (space group P6_3/mmc), fcc Pd (space group Fm-3m, ferromagnetic in revTPSS, unlike the real metal) and rhombohedral Sb (space group R-3m)."]}}, {"method": "r²SCAN+D3", "program": "our DFT code", "values": {"formation energy": -1.252}, "vCPU_hours": 0.081, "longest_run": "Our DFT code, r²SCAN+D3 single point with band energies (3 atoms, 7×7×7 k-mesh, bands at 72 k-points): 9 s on 4 vCPUs (Intel Xeon)", "notes_on_the_results": {"notes": ["Its formation energy is from hcp Er (space group P6_3/mmc, with weak ferromagnetic 5d moments in r²SCAN+D3), fcc Pd (space group Fm-3m, ferromagnetic in r²SCAN+D3, unlike the real metal; the moments lower it by about 10 meV per atom) and rhombohedral Sb (space group R-3m)."]}}, {"method": "SCAN", "program": "VASP 6.6.1", "values": {"formation energy": -1.278}, "notes_on_the_results": {"notes": ["Its formation energy is from hcp Er (space group P6_3/mmc, with weak ferromagnetic 5d moments in SCAN), fcc Pd (space group Fm-3m, ferromagnetic in SCAN, unlike the real metal) and rhombohedral Sb (space group R-3m)."]}}], "hybrid functionals": [{"method": "HSE06+D3", "program": "our DFT code", "values": {"formation energy": -1.37}, "vCPU_hours": 0.57, "longest_run": "Our DFT code, HSE06+D3 relaxation (3 atoms, 5×5×5 k-mesh, 5 steps): 46 s on 16 vCPUs (AMD EPYC)", "notes_on_the_results": {"notes": ["Its formation energy is from hcp Er (space group P6_3/mmc, with weak ferromagnetic 5d moments in HSE06+D3), fcc Pd (space group Fm-3m, ferromagnetic in the lowest state that our search found in HSE06+D3, unlike the real metal; the moments lower it by about 50 meV per atom) and rhombohedral Sb (space group R-3m)."]}}, {"method": "r²SCAN0", "program": "our DFT code", "values": {"formation energy": -1.452}, "vCPU_hours": 0.51, "longest_run": "Our DFT code, r²SCAN0 relaxation (3 atoms, 5×5×5 k-mesh, 4 steps): 25 s on 16 vCPUs (AMD EPYC)", "notes_on_the_results": {"notes": ["Its formation energy is from hcp Er (space group P6_3/mmc, with weak ferromagnetic 5d moments in r²SCAN0), fcc Pd (space group Fm-3m, ferromagnetic in the lowest state that our search found in r²SCAN0, unlike the real metal) and rhombohedral Sb (space group R-3m)."]}}]}, "without_a_value": [{"methods": ["B3LYP in our DFT code"], "why": "It ran, and gave no value of this that we count. Its report says: Elemental Sb couldn't be calculated in B3LYP, so there is no formation energy."}]}